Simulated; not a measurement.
{"material": "amorphous Ti₀.₆Y₀.₄O₁.₈ on SiGe", "family": "amorphous insulators on silicon, germanium and other cubic channels", "design": {"channel": "SiGe", "host": "Ti", "guest": "Y", "share": 0.4, "nitrogen": 0}, "what": "one cell of amorphous Ti₀.₆Y₀.₄O₁.₈", "formula": "Ti21Y14O63", "method": "Quenched from the melt with the learned potential PET-MAD, which also gave the vibrations, and relaxed with its cell in r²SCAN (our DFT code). The gap with vibrations is from one snapshot, so its difference from the gap at rest is noisy. A gap is at Γ. It passes over one filled level for every 20 anions, and up to as many empty ones that are spread over fewer than ten atoms. The optical permittivity is from r²SCAN in VASP.", "check_against_measurements": {"summary": "This method failed its check, against internal photoemission from one group on 12 channels and photoemission from seven groups on silicon. Between channels, a change in the insulator's conduction edge over the channel's valence edge was 0.68 eV off (root mean square), where 0.5 was allowed and predicting no change gives 0.70. A change of insulator was 0.69 eV off for electrons, against 0.64, and 0.87 for holes, against 0.92. Without silica, both were about twice as far off as predicting no change. Against internal photoemission, the conduction edges of insulators other than silica lay 0.5 eV too low on silicon, on average, and 0.5 eV too high on germanium. Barriers for holes were 0.7 eV too high on average, and Al₂O₃'s and HfO₂'s on silicon 0.9 to 2.3 eV too high. Nine of the alloy channels weren't compared, SiGe among them. The channel's gap, which the barrier for electrons subtracts, is unchecked, as are the density, the permittivity and the bonds.", "properties": {}}, "caveats": ["By our own rule, a cell is partly crystallised if its cations' strongest Bragg peak is over half a perfect crystal's. Glassy ones have 0.15 to 0.4 of it, and some lie between.", "The hybrid's gaps of these glasses can miss those of real films by about 2 eV either way. Silica's is 9.9 eV against a measured 8.9 (Afanas'ev and Stesmans, 2000)."], "quench_ps": 13.8, "partly_crystallised": false, "density_g_cm3": 4.238, "optical_permittivity_zz": 4.405, "gap_ev": {"r2scan": 3.388, "hse06": 4.579, "dielectric_dependent_pbe0": 5.125, "dielectric_dependent_pbe0_with_vibrations": 4.784}, "cations": {"Ti": {"anions_around": 5.429, "median_bond_angstrom": 1.922}, "Y": {"anions_around": 7.429, "median_bond_angstrom": 2.342}}, "largest_force_left_ev_angstrom": 0.04, "structure_from_learned_potential": {"lattice_angstrom": [[10.855, 0.0, 0.0], [0.0, 10.855, 0.0], [0.0, 0.0, 10.855]], "sites_fractional": [["O", 0.4808, 0.9303, 0.1298], ["Ti", 0.3225, 0.5995, 0.367], ["Ti", 0.7078, 0.7196, 0.88], ["Ti", 0.0128, 0.6712, 0.0318], ["O", 0.1153, 0.0116, 0.9374], ["O", 0.9386, 0.3597, 0.7345], ["O", 0.8723, 0.7735, 0.3401], ["Ti", 0.7943, 0.8943, 0.4253], ["Ti", 0.1706, 0.8769, 0.8576], ["Y", 0.9039, 0.9554, 0.948], ["O", 0.3302, 0.1972, 0.5562], ["O", 0.0873, 0.8751, 0.5258], ["Ti", 0.6958, 0.2082, 0.8744], ["Y", 0.8945, 0.3412, 0.0666], ["O", 0.6117, 0.7875, 0.5028], ["O", 0.7355, 0.8817, 0.8398], ["O", 0.6778, 0.9109, 0.2946], ["O", 0.3218, 0.1011, 0.0663], ["Ti", 0.5729, 0.4479, 0.762], ["O", 0.5347, 0.4714, 0.1523], ["Y", 0.8383, 0.4682, 0.5937], ["Ti", 0.0253, 0.2226, 0.6644], ["O", 0.8602, 0.7143, 0.9559], ["O", 0.0637, 0.2636, 0.5167], ["O", 0.9193, 0.0021, 0.4076], ["Y", 0.6649, 0.0886, 0.1719], ["O", 0.8211, 0.2146, 0.203], ["O", 0.0868, 0.26, 0.064], ["O", 0.3046, 0.9823, 0.3781], ["Ti", 0.0666, 0.5315, 0.3382], ["O", 0.7898, 0.523, 0.1141], ["O", 0.6243, 0.6964, 0.0229], ["Y", 0.2973, 0.403, 0.6187], ["O", 0.4082, 0.411, 0.4242], ["O", 0.8431, 0.1611, 0.9237], ["O", 0.0067, 0.8727, 0.7737], ["Ti", 0.4622, 0.1576, 0.6805], ["O", 0.9449, 0.5495, 0.4384], ["O", 0.1723, 0.6912, 0.366], ["O", 0.2693, 0.4893, 0.2235], ["O", 0.512, 0.1337, 0.3143], ["Y", 0.3634, 0.6679, 0.8342], ["O", 0.6502, 0.5352, 0.601], ["O", 0.3829, 0.6707, 0.509], ["O", 0.1398, 0.7318, 0.9334], ["Ti", 0.4341, 0.0198, 0.9771], ["O", 0.9783, 0.5888, 0.6912], ["O", 0.411, 0.7163, 0.27], ["Ti", 0.0562, 0.4773, 0.7924], ["O", 0.8824, 0.1093, 0.6528], ["O", 0.69, 0.0377, 0.5006], ["Y", 0.1302, 0.6794, 0.5892], ["O", 0.809, 0.2887, 0.4861], ["O", 0.3427, 0.6475, 0.038], ["O", 0.3543, 0.8648, 0.9373], ["O", 0.8323, 0.8582, 0.5945], ["O", 0.7662, 0.9483, 0.0822], ["O", 0.1581, 0.3175, 0.7589], ["Ti", 0.5393, 0.6595, 0.5888], ["O", 0.0329, 0.6117, 0.1855], ["O", 0.6982, 0.5478, 0.8444], ["O", 0.5532, 0.7395, 0.7444], ["O", 0.2509, 0.8189, 0.7123], ["O", 0.4528, 0.3104, 0.7537], ["Ti", 0.2559, 0.0534, 0.2316], ["Y", 0.6421, 0.9162, 0.6691], ["Ti", 0.7163, 0.1873, 0.578], ["Y", 0.772, 0.7707, 0.1623], ["O", 0.0452, 0.3724, 0.2666], ["Ti", 0.3911, 0.4885, 0.0738], ["Y", 0.5042, 0.9327, 0.391], ["O", 0.2334, 0.8792, 0.1716], ["Ti", 0.369, 0.7994, 0.1239], ["O", 0.482, 0.4969, 0.9183], ["Ti", 0.6515, 0.5063, 0.0305], ["O", 0.2089, 0.5544, 0.742], ["Ti", 0.9708, 0.9522, 0.6305], ["O", 0.4424, 0.5347, 0.6874], ["O", 0.9785, 0.8289, 0.1086], ["Ti", 0.1955, 0.3336, 0.1771], ["O", 0.5808, 0.115, 0.9777], ["O", 0.2807, 0.2292, 0.281], ["O", 0.1895, 0.5046, 0.4752], ["O", 0.3706, 0.0845, 0.818], ["O", 0.015, 0.5022, 0.9523], ["O", 0.555, 0.2356, 0.5382], ["Y", 0.9529, 0.1977, 0.3532], ["O", 0.698, 0.3236, 0.7267], ["O", 0.1134, 0.0734, 0.6865], ["O", 0.6244, 0.1102, 0.7351], ["Y", 0.0581, 0.8556, 0.297], ["Y", 0.2572, 0.9874, 0.577], ["Ti", 0.4262, 0.247, 0.412], ["O", 0.0975, 0.0642, 0.2553], ["O", 0.6934, 0.3428, 0.9787], ["O", 0.4585, 0.9882, 0.5931], ["O", 0.2989, 0.3527, 0.0323], ["Y", 0.2107, 0.1943, 0.9147]]}, "structure_after_r2scan": {"lattice_angstrom": [[10.972, -0.294, 0.022], [-0.294, 10.785, -0.156], [0.022, -0.156, 10.797]], "sites_fractional": [["O", 0.48, 0.9321, 0.1225], ["Ti", 0.3182, 0.617, 0.3612], ["Ti", 0.7086, 0.7276, 0.8698], ["Ti", 0.988, 0.6649, 0.0405], ["O", 0.1126, 0.0065, 0.939], ["O", 0.9417, 0.3561, 0.7364], ["O", 0.8552, 0.7687, 0.3398], ["Ti", 0.7836, 0.8881, 0.4289], ["Ti", 0.1536, 0.8658, 0.8568], ["Y", 0.9017, 0.9562, 0.9463], ["O", 0.3308, 0.1872, 0.56], ["O", 0.083, 0.8671, 0.5251], ["Ti", 0.7008, 0.2125, 0.8788], ["Y", 0.9061, 0.3371, 0.0733], ["O", 0.6156, 0.7875, 0.4963], ["O", 0.7294, 0.8943, 0.8394], ["O", 0.6731, 0.9136, 0.2951], ["O", 0.3206, 0.098, 0.0668], ["Ti", 0.5678, 0.4479, 0.7531], ["O", 0.5491, 0.489, 0.1456], ["Y", 0.8367, 0.4698, 0.6094], ["Ti", 0.0287, 0.2212, 0.6664], ["O", 0.8596, 0.7298, 0.936], ["O", 0.0779, 0.2666, 0.5204], ["O", 0.9209, 0.9954, 0.4239], ["Y", 0.6649, 0.0905, 0.1749], ["O", 0.8279, 0.2152, 0.2121], ["O", 0.0939, 0.2574, 0.066], ["O", 0.3007, 0.9851, 0.3783], ["Ti", 0.0682, 0.5331, 0.342], ["O", 0.8082, 0.5587, 0.0988], ["O", 0.6257, 0.7004, 0.0123], ["Y", 0.2887, 0.3952, 0.6085], ["O", 0.4145, 0.3936, 0.4328], ["O", 0.8452, 0.1665, 0.927], ["O", 0.0039, 0.8682, 0.7677], ["Ti", 0.4631, 0.1539, 0.6787], ["O", 0.9598, 0.5587, 0.458], ["O", 0.176, 0.6996, 0.3688], ["O", 0.2832, 0.4949, 0.2239], ["O", 0.5118, 0.1249, 0.3119], ["Y", 0.3624, 0.6717, 0.8229], ["O", 0.6497, 0.5315, 0.596], ["O", 0.3929, 0.6776, 0.5028], ["O", 0.1196, 0.727, 0.941], ["Ti", 0.4324, 0.0232, 0.9763], ["O", 0.9787, 0.5871, 0.71], ["O", 0.4092, 0.7363, 0.2657], ["Ti", 0.0581, 0.4747, 0.8009], ["O", 0.8849, 0.1083, 0.6557], ["O", 0.6928, 0.0374, 0.5039], ["Y", 0.1195, 0.6728, 0.5915], ["O", 0.8194, 0.2896, 0.4933], ["O", 0.3452, 0.6441, 0.0269], ["O", 0.35, 0.864, 0.9344], ["O", 0.8237, 0.8548, 0.5991], ["O", 0.768, 0.9567, 0.0832], ["O", 0.157, 0.3157, 0.7676], ["Ti", 0.5433, 0.654, 0.581], ["O", 0.0356, 0.6186, 0.1962], ["O", 0.7015, 0.55, 0.8365], ["O", 0.555, 0.7378, 0.7375], ["O", 0.2438, 0.8123, 0.714], ["O", 0.4498, 0.3115, 0.7477], ["Ti", 0.2488, 0.0494, 0.2326], ["Y", 0.6373, 0.92, 0.669], ["Ti", 0.7172, 0.1892, 0.5809], ["Y", 0.7573, 0.779, 0.1604], ["O", 0.0504, 0.3728, 0.2682], ["Ti", 0.4044, 0.4925, 0.0669], ["Y", 0.4944, 0.9184, 0.3843], ["O", 0.2266, 0.8754, 0.1677], ["Ti", 0.3599, 0.8032, 0.1122], ["O", 0.4915, 0.493, 0.9134], ["Ti", 0.666, 0.5143, 0.0209], ["O", 0.2081, 0.5512, 0.7366], ["Ti", 0.966, 0.951, 0.6232], ["O", 0.4397, 0.5332, 0.6795], ["O", 0.9618, 0.8231, 0.1151], ["Ti", 0.2046, 0.3347, 0.1798], ["O", 0.5827, 0.1227, 0.9807], ["O", 0.2795, 0.2275, 0.2798], ["O", 0.1966, 0.5088, 0.4673], ["O", 0.3714, 0.0843, 0.8183], ["O", 0.0131, 0.4935, 0.9621], ["O", 0.5588, 0.2284, 0.539], ["Y", 0.9581, 0.1928, 0.3598], ["O", 0.6992, 0.3285, 0.7288], ["O", 0.1121, 0.0731, 0.6846], ["O", 0.6232, 0.1139, 0.7367], ["Y", 0.0478, 0.8458, 0.3009], ["Y", 0.254, 0.9801, 0.5803], ["Ti", 0.4274, 0.2332, 0.4153], ["O", 0.0916, 0.0554, 0.2602], ["O", 0.7098, 0.3494, 0.9869], ["O", 0.4557, 0.9828, 0.5915], ["O", 0.3096, 0.3493, 0.0357], ["Y", 0.2139, 0.1896, 0.9137]]}, "run_times": ["r²SCAN and HSE06 on the channel's crystal in our DFT code (8 atoms): 40 s on 16 vCPUs (AMD EPYC).", "melt, quench and vibrations of the glass with PET-MAD, 6 runs (98 atoms): 1,936 to 2,183 s each on 4 vCPUs (AMD EPYC).", "r²SCAN relaxation of the glass in our DFT code, 6 runs (98 atoms): 217 to 572 s each on 16 vCPUs (AMD EPYC, Intel Xeon).", "levels of the glass in our DFT code, once with HSE06 and twice with dielectric-dependent PBE0, 6 runs (98 atoms): 278 to 451 s each on 16 vCPUs (AMD EPYC).", "melt and quench of the insulator on the channel with PET-MAD, 10 runs (216 atoms): 794 to 1,405 s each on 16 vCPUs (AMD EPYC).", "r²SCAN relaxation of the stack in our DFT code, 10 runs (216 atoms): 167 to 406 s each on 16 vCPUs (AMD EPYC, Intel Xeon)."]}